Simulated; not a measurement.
{"formula": "BaYSn", "space_group": "P4/nmm", "property": "plasma frequency and Fermi velocity", "method": {"name": "r²SCAN", "program": "The DFT code and BoltzTraP2 26.3.1", "known_error": "In our tests on 28 metals, its plasma frequencies missed the measured ones by 13% in the median and were mostly too high, most of all in the magnets Fe and FeSn, at 1.7 and 2.6 times the measured."}, "notes": ["BoltzTraP2 interpolated the bands from 784 irreducible k-points. The sums over the Fermi surface are at 300 K, without spin–orbit coupling. The plasma frequency is Drude's, unscreened. All electrons are taken to have one mean free path λ, which isn't calculated. Correlations that make electrons heavier are left out.", "These are the figures of the magnetic order that is given, and can change much with that order.", "The remaining notes are on the crystal's structure and ground state.", "r²SCAN can give a metal moments that are too large, or that the real one lacks, and can choose the wrong order."], "caution": "Some of these results are doubtful; see the notes after them.", "structure": {"origin_choice": 2, "cell": {"a": 5.035, "c": 8.936}, "sites": [["Ba", "2c", 0.25, 0.25, 0.3525], ["Y", "2a", 0.75, 0.25, 0], ["Sn", "2c", 0.25, 0.25, 0.7755]], "relaxed_in": "r²SCAN", "starting_structure": "a calculated one from the Alexandria database"}, "values": {"plasma_frequency_eV": 0.73, "rms_fermi_velocity_1e5_m_per_s": 2.97, "resistivity_times_mean_free_path_1e-16_ohm_m2": 292, "lowest_plasma_frequency_eV": 0.24, "highest_plasma_frequency_eV": 0.88, "resistivity_times_mean_free_path_along_best_axis_1e-16_ohm_m2": 202, "resistivity_times_mean_free_path_along_worst_axis_1e-16_ohm_m2": null}, "ground_state": {"method": "r²SCAN", "program": "dft", "energy_above_hull_meV_per_atom": 25, "magnetic_order": "antiferromagnetic"}, "notes_on_the_results": {"notes": ["The plasma frequency is 0.88 eV in the ab plane and 0.24 along c, with a root mean square of 0.73. On their own k-mesh, these sums have 0.088 states per eV and atom at the Fermi level.", "The resistivity times λ is 202 × 10⁻¹⁶ Ω m² in the ab plane and 2600 along c, with a harmonic mean of 292. A product of over 999 isn't given as a value, since it is only rough, and the k-mesh's noise can make it far too low.", "In this method it has few carriers, whose number rests on a slight overlap of the bands, so these figures are only rough."]}, "run_times": {"this_property": ["r²SCAN single point with band energies, 9 runs (12 atoms, 196 k-points, spin-polarised): from 22 s (bands at 30 k-points) to 82 s (bands at 784 k-points) on 16 vCPUs (AMD EPYC), summing to 6.8 min.", "BoltzTraP2, band interpolation and Boltzmann transport, 5 runs (12 atoms, 12 bands): from 3 s (30 irreducible k-points) to 8 s (784 irreducible k-points) on 4 vCPUs (AMD EPYC), summing to 22 s.", "Together these used 1.8 vCPU-hours."]}}